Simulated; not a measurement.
{"formula": "PtGe2", "space_group": "Pnnm", "property": "Raman spectrum", "method": {"name": "harmonic modes at Γ, from force constants by perturbation theory in r²SCAN", "program": "The DFT code, with our own scripts for the modes and their symmetries", "known_error": "In our tests on 8 metals, half of 23 measured Raman lines were met within 2.1%, but three were 13 to 15% off."}, "notes": ["Only a few kinds of bond are examined in naming a mode's motion, so it may also stretch others.", "The lines' areas aren't calculated.", "The k-points can move a metal's low modes far: in our tests a denser mesh raised one by half in one metal, and made a large imaginary one real in another.", "The values leave out spin–orbit coupling."], "caution": "Some of these results are doubtful; see the notes after them.", "structure": {"cell": {"a": 5.763, "b": 6.227, "c": 2.962}, "sites": [["Pt", "2a", 0, 0, 0], ["Ge", "4g", 0.168, 0.3732, 0]], "relaxed_in": "r²SCAN", "starting_structure": "a measured one from the Crystallography Open Database"}, "values": {"lines_allowed_by_symmetry": 6, "strongest_line_cm-1": null, "strongest_line_percent_of_area": null, "strongest_line_efficiency_1e-9_per_cm_per_sr": null, "total_efficiency_1e-9_per_cm_per_sr": null, "lines": [{"frequency_cm-1": 108, "symmetry": "B2g", "kinetic_energy_and_motion": "Ge 100%"}, {"frequency_cm-1": 110, "symmetry": "B3g", "kinetic_energy_and_motion": "Ge 100%"}, {"frequency_cm-1": 193, "symmetry": "Ag", "kinetic_energy_and_motion": "Ge 100%; stretches Pt–Ge"}, {"frequency_cm-1": 235, "symmetry": "B1g", "kinetic_energy_and_motion": "Ge 100%"}, {"frequency_cm-1": 235, "symmetry": "Ag", "kinetic_energy_and_motion": "Ge 100%; stretches Ge–Ge"}, {"frequency_cm-1": 252, "symmetry": "B1g", "kinetic_energy_and_motion": "Ge 100%; stretches Pt–Ge"}], "optical_modes_by_where_symmetry_allows_them": {"Raman": "2Ag + 2B1g + B2g + B3g", "infrared": "B1u + 3B2u + 3B3u", "neither Raman nor infrared": "2Au"}}, "ground_state": {"method": "r²SCAN", "program": "dft", "energy_above_hull_meV_per_atom": 16, "magnetic_order": "none"}, "notes_on_the_results": {"notes": ["In r²SCAN the crystal has no gap, so any laser would be in resonance.", "A separate calculation of its harmonic spectrum, by frozen waves, found no imaginary mode at its own wavevectors.", "The remaining notes are on the crystal's structure and ground state.", "Learned potentials relaxed some other structures of this formula and put them higher, and DFT didn't calculate them, so one may still be lower."]}, "run_times": {"this_property": ["r²SCAN DFPT Γ-point phonons with their ground state (6 atoms, 882 k-points): 5.4 min on 16 vCPUs (AMD EPYC)."]}}